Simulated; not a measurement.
{"formula": "Cs3SbS4·H2O", "space_group": "P2_1/c", "property": "surface energy and band edges", "of": {"face": "(0 1 0)", "termination": "half a plane of S, with Cs at 0.75 Å, Cs at 0.86 Å, H at 1.01 Å, Cs at 1.36 Å, HO at 1.56 Å, 3 S at 1.74 Å, Sb at 2.10 Å, Sb at 2.90 Å, 3 S at 3.25 Å, HO at 3.43 Å, Cs at 3.63 Å, H at 3.98 Å, Cs at 4.13 Å, Cs at 4.24 Å and 2 S at 4.96 Å beneath it as cut"}, "method": {"name": "r²SCAN+rVV10 on a slab, with HSE06 for the band edges that are marked so", "program": "dft", "known_error": "In our tests on ten faces, ionisation energies were on average 0.4 eV off in HSE06 and 0.8 in r²SCAN, and up to 1.1 and 1.7 too low (MgO), and seven faces' affinities 0.3 and 0.4 eV off on average, and up to 0.9 and 1.2; the surface energy is untested."}, "notes": ["The band edges are the crystal's own, and leave out the face's states in the gap.", "The cut leaves half of one plane on each side, and a face that ends in a whole plane can have very different values.", "The cut breaks 12.8 Cs–S (3.51 to 3.77 Å) and 1.6 Cs–O (3.21 Å) bonds per nm², besides 1.6 Cs–O (3.85 Å) and 1.6 H–S (2.18 Å) contacts, for the two new faces together.", "The slab is bare and stoichiometric. A learned potential (PET-OMat) chose its cut and starting positions, from which r²SCAN+rVV10 relaxed it, with its middle held. A reconstruction may have been missed.", "The values leave out spin–orbit coupling.", "The remaining notes are on the crystal's structure and ground state.", "The gap in r²SCAN+rVV10 is typically 20 to 30% too narrow, by our tests."], "caution": "Some of these results are doubtful; see the notes after them.", "values": {"surface_energy_J_per_m2": 0.26, "ionisation_energy_eV": 5.26, "electron_affinity_eV": 2.55, "ionisation_energy_hse06_eV": 5.71, "electron_affinity_hse06_eV": 2.26, "gap_at_face_eV": 2.42, "filled_surface_states_above_valence_top_eV": 0.29, "tensile_surface_stress_averaged_over_directions_N_per_m": 0.3, "outer_atoms_move_out_from_slab_middle_A": {"S": -0.08}}, "structure": {"cell": {"a": 9.788, "b": 9.858, "c": 15.957, "beta": 126.96}, "sites": [["Cs", "4e", 0.0763, 0.0845, 0.4259], ["Cs", "4e", 0.2161, 0.5726, 0.4586], ["Cs", "4e", 0.3987, 0.6344, 0.7952], ["Sb", "4e", 0.2503, 0.2095, 0.7767], ["O", "4e", 0.2701, 0.6533, 0.0963], ["H", "4e", 0.3128, 0.5993, 0.1596], ["H", "4e", 0.366, 0.6564, 0.0916], ["S", "4e", 0.0139, 0.6744, 0.7555], ["S", "4e", 0.2159, 0.1785, 0.1363], ["S", "4e", 0.3776, -0.0031, 0.8023], ["S", "4e", 0.4329, 0.1672, 0.4324]], "relaxed_in": "r²SCAN+rVV10", "starting_structure": "a calculated one from the Materials Project", "slab": {"atoms": 132, "thickness_A": 29.6, "surface_cell": {"a": 9.79, "b": 12.75, "gamma": 90.9}}}, "ground_state": {"method": "r²SCAN+rVV10", "program": "dft", "energy_above_hull_meV_per_atom": 0, "magnetic_order": "none"}, "notes_on_the_results": {"notes": ["Relaxing moves H atoms by up to 1.1 Å, so the values are of a face that has rearranged, and may no longer end as it was cut."]}, "run_times": {"this_property": ["The learned potential PET-OMat, first guess at the structure, which DFT may not use (44 atoms): 16 s on 4 vCPUs (Intel Xeon).", "The learned potential PET-OMat, screening and relaxations of candidate slabs, 4 runs: from 2.3 min (at most 128 atoms, 1 face) to 13 min (at most 128 atoms, 12 faces) on 16 vCPUs, summing to 24 min.", "r²SCAN+rVV10 relaxation in a fixed cell, 8 runs (4 k-points, cell with vacuum): from 39 s (44 atoms, 7 steps) to 3.7 min (132 atoms, 6 steps) on 16 vCPUs (Intel Xeon), summing to 20 min.", "r²SCAN+rVV10 single point, 15 runs: from 16 s (44 atoms, 18 k-points) to 3.2 min (132 atoms, 6 k-points, cell with vacuum) on 16 vCPUs (Intel Xeon), summing to 17 min.", "r²SCAN+rVV10 single point with band energies, 5 runs: from 16 s (44 atoms, 8 k-points, bands at 1 k-point) to 5.3 min (132 atoms, 6 k-points, bands at 12 k-points, cell with vacuum) on 16 vCPUs (Intel Xeon), summing to 18 min.", "HSE06 single point with band energies (44 atoms, 4 k-points, bands at 2 k-points): 66 s on 32 vCPUs (Intel Xeon).", "HSE06 single point, 4 runs (cell with vacuum): from 1.9 min (44 atoms, 4 k-points) to 5.5 min (88 atoms, 2 k-points) on 16 vCPUs (Intel Xeon), summing to 16 min.", "Together these used 26 vCPU-hours.", "These runs were for 4 cuts of its faces together."]}}